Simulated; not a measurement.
{"formula": "Ag3Mg2P5O16", "space_group": "P2/c", "property": "electric field gradients and quadrupole couplings", "method": {"name": "r²SCAN", "program": "dft", "known_error": "In our tests on 74 crystals, 83 quadrupole couplings of various elements lay typically 10% from the measured ones, and within 25% four times in five, though small ones can be far off."}, "notes": ["The gradients are for atoms at rest. Vzz is the tensor's principal value of largest size. A coupling is the size of eQVzz/h, for the isotope's tabulated quadrupole moment Q (Stone, IAEA, INDC(NDS)-0833, 2021). A site's number counts its element's sites in the structure's order.", "The remaining notes are on the crystal's structure and ground state.", "r²SCAN puts Cu's and Ag's filled d levels too high, so such a compound's gap is typically 0.8 to 1.5 eV too narrow, and can close."], "caution": "Some of these results are doubtful; see the notes after them.", "values": {"sites": {"Ag1": {"Vzz_1e21_V_per_m2": 8.49, "asymmetry": 0.74}, "Ag2": {"Vzz_1e21_V_per_m2": 4.05, "asymmetry": 0.83}, "Mg": {"Vzz_1e21_V_per_m2": 0.79, "asymmetry": 0.3, "Vzz_axis": "towards a neighbouring O", "isotope": "25Mg", "quadrupole_coupling_size_MHz": 3.81, "highest_NQR_line_MHz": 1.12}, "P1": {"Vzz_1e21_V_per_m2": -7.36, "asymmetry": 0.43}, "P2": {"Vzz_1e21_V_per_m2": -6.2, "asymmetry": 0.65}, "P3": {"Vzz_1e21_V_per_m2": 7.3, "asymmetry": 0.18}, "O1": {"Vzz_1e21_V_per_m2": 8.54, "asymmetry": 0.3, "isotope": "17O", "quadrupole_coupling_size_MHz": 5.29, "highest_NQR_line_MHz": 1.56}, "O2": {"Vzz_1e21_V_per_m2": 8.59, "asymmetry": 0.43, "isotope": "17O", "quadrupole_coupling_size_MHz": 5.32, "highest_NQR_line_MHz": 1.54}, "O3": {"Vzz_1e21_V_per_m2": 8.43, "asymmetry": 0.3, "isotope": "17O", "quadrupole_coupling_size_MHz": 5.22, "highest_NQR_line_MHz": 1.54}, "O4": {"Vzz_1e21_V_per_m2": 13.0, "asymmetry": 0.51, "isotope": "17O", "quadrupole_coupling_size_MHz": 8.08, "highest_NQR_line_MHz": 2.32}, "O5": {"Vzz_1e21_V_per_m2": 13.8, "asymmetry": 0.32, "isotope": "17O", "quadrupole_coupling_size_MHz": 8.51, "highest_NQR_line_MHz": 2.5}, "O6": {"Vzz_1e21_V_per_m2": 8.12, "asymmetry": 0.48, "isotope": "17O", "quadrupole_coupling_size_MHz": 5.03, "highest_NQR_line_MHz": 1.45}, "O7": {"Vzz_1e21_V_per_m2": 8.57, "asymmetry": 0.57, "isotope": "17O", "quadrupole_coupling_size_MHz": 5.3, "highest_NQR_line_MHz": 1.51}, "O8": {"Vzz_1e21_V_per_m2": 8.16, "asymmetry": 0.24, "isotope": "17O", "quadrupole_coupling_size_MHz": 5.05, "highest_NQR_line_MHz": 1.5}}}, "structure": {"cell": {"a": 5.227, "b": 6.905, "c": 18.795, "beta": 89.59}, "sites": [["Ag", "2e", 0, 0.0143, 0.25], ["Ag", "4g", 0.248, 0.3431, 0.4683], ["Mg", "4g", 0.236, 0.1802, 0.908], ["P", "2f", 0.5, 0.7323, 0.25], ["P", "4g", 0.2543, 0.4738, 0.6311], ["P", "4g", 0.2648, 0.1212, 0.0833], ["O", "4g", 0.0152, 0.4251, 0.8875], ["O", "4g", 0.0831, 0.0186, 0.6195], ["O", "4g", 0.1619, 0.21, 0.015], ["O", "4g", 0.2814, 0.3003, 0.1412], ["O", "4g", 0.3067, 0.4107, 0.7115], ["O", "4g", 0.3469, 0.1563, 0.803], ["O", "4g", 0.4621, 0.0541, 0.4247], ["O", "4g", 0.4618, 0.3943, 0.5832]], "relaxed_in": "r²SCAN", "starting_structure": "a guess, made by putting other elements into another crystal's structure, and relaxing or resizing it with learned potentials"}, "ground_state": {"method": "r²SCAN", "program": "dft", "energy_above_hull_meV_per_atom": 3, "magnetic_order": "none"}, "notes_on_the_results": {"notes": ["Where the asymmetry is near 1, Vzz's sign and axis say little."]}, "run_times": {"this_property": ["r²SCAN single point with electric field gradients (52 atoms, 60 k-points): 25 s on 16 vCPUs (AMD EPYC)."]}}